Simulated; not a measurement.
{"formula": "LiZn(CO3)(OH)", "space_group": "Pmn2_1", "property": "point defect", "of": {"defect": "Zn on Li's site"}, "method": {"name": "r²SCAN supercell at one k-point, searched from several starting structures in PBEsol, relaxed in VASP, given its energies by single points in our DFT code, corrected for its size, and set against HSE06's band edges", "program": "VASP 6.6.1 for the supercells' structures, with our DFT code for their energies, our DFT code for the band edges and the permittivity, and pydefect 0.10.1 for the correction", "known_error": "This sort of defect wasn't checked systematically, but donors' levels deeper than 0.1 eV were 0.4 eV from measured ones on average, and anion vacancies' 0.6 eV; formation energies were 0.5 eV off for Schottky and Frenkel pairs, nearly all in halides, and a like calculation of neutral oxygen vacancies was 0.8 eV off. All those tests but the oxygen vacancies' had VASP's energies for the supercells, and not our DFT code's. The cells weren't relaxed again in our DFT code, which would usually change the energies only slightly. A capture's relaxation and emission peak are more sensitive to that."}, "notes": ["Charges from +1 to −1 were calculated, in a supercell of 96 atoms whose images lie 10.6 Å apart. There, at one mean-value k-point, away from Γ, VASP relaxed twelve defect structures with PBEsol, and then, with r²SCAN, the best at each charge that the defect held. A relaxation stops, often at its first step in the second functional, once it is predicted to gain under 4 meV more in the first or 8 meV in the second, and that gain is counted. One that runs out of steps may have up to 50 meV left. The size correction (after Kumagai and Oba) uses a static permittivity of 4.6 to 7.7 by axis.", "The remaining notes are on the crystal's structure and ground state.", "The gap in r²SCAN is typically 20 to 30% too narrow, by our tests."], "caution": "Some of these results are doubtful; see the notes after them.", "values": {"host_band_gap_eV": 5.92, "stable_charges": [1, -1], "transition_levels": [{"charges": "+1/-1", "above_valence_band_eV": 4.75, "below_conduction_band_eV": 1.17}], "formation_energy_with_fermi_level_at_valence_band_top_eV": {"+1": -2.2, "0": 2.92, "-1": 7.31}, "formation_energy_with_fermi_level_in_mid_gap_eV": 0.77, "growth_for_these_energies": {"favours_the_defect": "most", "chemical_potentials_from_elements_at_0_K_eV": {"Zn": -1.45, "Li": -2.86}, "in_equilibrium_with": ["H₂ gas at 1000 K and 1 bar", "solid ZnCO₃ from the Materials Project", "solid ZnO from the Materials Project"]}, "opposite_growth": {"chemical_potentials_from_elements_at_0_K_eV": {"Zn": -2.18, "Li": -3.18}, "in_equilibrium_with": ["O₂ gas at 1000 K and 1 bar", "solid Li₂CO₃ from the Materials Project", "solid H₂O from the Materials Project"], "adds_to_formation_energy_eV": 0.42}, "capture_of_a_carrier": {"charge_before": -1, "captures": "hole", "zero_phonon_line_eV": 4.38, "relaxation_energy_eV": 1.8, "mean_phonon_energy_meV": null, "huang_rhys_factor": null, "classical_barrier_to_nonradiative_capture_eV": null, "emission_peak_if_radiative_eV": 2.58, "emission_width_at_300_K_eV": 0.83}}, "structure": {"cell": {"a": 3.305, "b": 5.292, "c": 9.531}, "sites": [["Li", "2a", 0, 0.1668, 0], ["Zn", "2a", 0, 0.4295, 0.338], ["H", "2a", 0, 0.6283, 0.029], ["C", "2a", 0, 0.9413, 0.2715], ["O", "2a", 0, 0.1485, 0.1996], ["O", "2a", 0, 0.5258, 0.9436], ["O", "2a", 0, 0.728, 0.2079], ["O", "2a", 0, 0.9549, 0.4061]], "relaxed_in": "r²SCAN", "starting_structure": "a calculated one from the Open Quantum Materials Database"}, "ground_state": {"method": "r²SCAN", "program": "our DFT code", "energy_above_hull_meV_per_atom": 0, "magnetic_order": "none"}, "notes_on_the_results": {"notes": ["Aligned by the mean electrostatic potential, HSE06's valence-band top lies 0.94 eV below r²SCAN's, and its conduction-band bottom 0.46 eV above r²SCAN's, whose gap is 4.52 eV with the supercell's settings. Unless it is said below, a deep level stays put while those edges move, so its depth changes by that edge's shift.", "The formation energies and levels are from single points in our DFT code with r²SCAN, at the same k-point, on the structures that VASP relaxed: the perfect cell's and the defect's at charges of +1, 0 and −1. The elements' energies are our DFT code's too, as the chemical potentials are. The structures, the spins, the orbitals that decide which states count and the relaxation that follows a capture are VASP's. So are r²SCAN's own gap and band edges above, and the energy by which the perfect crystal traps a carrier, which therefore compares only roughly with the energies here.", "The level (+1/−1) takes more than one electron at once (negative U), and there the charge 0 lies 0.37 eV higher.", "At a charge of +1, it has 4 O at 1.92 to 2.00 Å, where Li had 4 O at 1.90 to 1.99 Å. At a charge of −1, it has 3 O at 2.25 to 2.34 Å, 1 H at 2.41 Å, 1 Zn at 2.52 Å and 1 Li at 2.74 Å, where Li had 4 O at 1.90 to 1.99 Å and 1 H at 2.46 Å (of which 1 O is now 3.75 Å away), and lies 1.6 Å off the site, and one O atom has moved 0.8 Å off its site.", "At a charge of −1 the defect can capture a hole from the valence-band top, which frees 4.38 eV. The atoms then rearrange, by 14.6 amu^½ Å in mass-weighted distance, and give 1.80 eV to phonons, so the emission peaks at 2.58 eV. Of that relaxation, 0.39 eV is the correction for the cell's size, mostly for the ions' polarisation beyond it. The motion and its forces are only those within the cell. An atom moves by 1.5 Å or more, so that distance is too long if a like site lies nearer. By the forces that set off that motion, the phonons' mean energy is 55 meV, and so the Huang–Rhys factor is 33. That makes the band 0.74 eV wide at half its height in the cold, and 0.83 eV at 300 K. The two states' parabolas cross 0.93 eV up, which is the classical barrier to capture without light. Any error in HSE06's gap passes into these energies. This capture is at the level (0/−1), 4.38 eV above the valence-band top and 1.54 eV below the conduction-band bottom. That isn't among the levels above, since the state at a charge of 0 misses being stable by 0.37 eV where it comes nearest. In that state, with one unpaired electron and 32% of the atoms' spin on one Zn, it has 4 O at 1.99 to 2.09 Å, where Li had 4 O at 1.90 to 1.99 Å. One pair of parabolas doesn't describe so long a move, so the phonons' energy, the Huang–Rhys factor and the barrier can't be trusted. The hole is taken from its band's edge, though by this method it first traps itself in this crystal, by 0.85 eV, which would lower the zero-phonon line by as much. In our tests in GaN, this method's emission peaks were 0.15 to 0.9 eV too low.", "H₂ and O₂ are taken as no richer than at 1000 K and 1 bar, and all else is at 0 K. With the Fermi level less than 2.20 eV above the valence-band top its energy is below zero, so it would form until it had pushed the Fermi level back.", "Only the nearest neighbours are listed, so longer bonds may be left out. HSE06 often makes so wide a gap too narrow, by a few tenths of an eV or, in the widest, by over 2 eV, so levels may lie further from one edge or both than is given, and one just inside the true gap may be missed. The edges' error also passes into the formation energies of charged states, and of those with a shallow or localised carrier."]}, "run_times": {"this_property": ["Our DFT code, r²SCAN single point (16 atoms, 60 k-points): 9 s on 4 vCPUs (Intel Xeon).", "Our DFT code, HSE06 single point with band energies (16 atoms, 30 k-points, bands at 3 k-points): 36 s on 16 vCPUs (AMD EPYC).", "Our DFT code, r²SCAN single point with band energies (16 atoms, 150 k-points, bands at 4 k-points): 14 s on 4 vCPUs (Intel Xeon).", "Our DFT code, r²SCAN DFPT Γ-point phonons, permittivity and Born charges with their ground state (16 atoms, 60 k-points, further k-points of its own for the field's response): 35 s on 16 vCPUs (AMD EPYC).", "pydefect, finite-size charge corrections, 12 runs: 2 to 3 s each on 4 vCPUs, summing to 29 s.", "Our DFT code, r²SCAN single point, 4 runs (96 atoms, 1 k-point): from 22 s to 45 s (spin-polarised) on 4 vCPUs (Intel Xeon), summing to 2.0 min.", "Its runs, timed or not, include those on the perfect crystal, and any on an element, but not those behind its hull of competing phases."]}}